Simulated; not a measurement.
{"formula": "GaNb2S4", "space_group": "Imm2", "property": "electric field gradients and quadrupole couplings", "method": {"name": "r²SCAN", "program": "dft", "known_error": "In our tests on 74 crystals, 83 quadrupole couplings of various elements lay typically 10% from the measured ones, and within 25% four times in five, though small ones can be far off."}, "notes": ["The gradients are for atoms at rest. Vzz is the tensor's principal value of largest size. A coupling is the size of eQVzz/h, for the isotope's tabulated quadrupole moment Q (Stone, IAEA, INDC(NDS)-0833, 2021). A site's number counts its element's sites in the structure's order."], "caution": "Some of these results are doubtful; see the notes after them.", "structure": {"cell": {"a": 3.362, "b": 14.882, "c": 5.807}, "sites": [["Ga", "2a", 0, 0, 0], ["Nb", "4d", 0, 0.2518, 0.0238], ["S", "4d", 0, 0.1452, 0.693], ["S", "4d", 0, 0.3538, 0.6875]], "relaxed_in": "r²SCAN", "starting_structure": "a guess, made by putting other elements into a structure that a learned potential had relaxed, and scaling its cell"}, "values": {"sites": {"Ga": {"Vzz_1e21_V_per_m2": 1.66, "asymmetry": 0.96, "Vzz_axis": "along a", "isotope": "69Ga", "quadrupole_coupling_size_MHz": 6.85, "highest_NQR_line_MHz": 3.91}, "Nb": {"Vzz_1e21_V_per_m2": -4.32, "asymmetry": 0.03, "isotope": "93Nb", "quadrupole_coupling_size_MHz": 33.4, "highest_NQR_line_MHz": 5.56}, "S1": {"Vzz_1e21_V_per_m2": 1.93, "asymmetry": 0.86, "isotope": "33S", "quadrupole_coupling_size_MHz": 3.23, "highest_NQR_line_MHz": 1.8}, "S2": {"Vzz_1e21_V_per_m2": -1.73, "asymmetry": 0.1, "isotope": "33S", "quadrupole_coupling_size_MHz": 2.9, "highest_NQR_line_MHz": 1.45}}}, "ground_state": {"method": "r²SCAN", "program": "dft", "energy_above_hull_meV_per_atom": 98, "magnetic_order": "none"}, "notes_on_the_results": {"notes": ["By Löwdin's projections, Ga's p orbital along the axis of Vzz holds 0.36 electrons, and the two across it 0.38 each on average. These counts move charge from anions to cations, so they compare only between sites with like neighbours, and to about 0.03 electron. In our tests an imbalance of under 0.2 electron followed the gradient poorly.", "At Nb, S1 and S2, a coarser mesh of k-points may change the gradient by up to a quarter, or by 0.04 × 10²¹ V/m² where it is small.", "Where the asymmetry is near 1, Vzz's sign and axis say little."]}, "run_times": {"this_property": ["r²SCAN single point with electric field gradients, 2 runs (7 atoms): 13 s (1,600 k-points) and 21 s (3,072 k-points) on 16 vCPUs (AMD EPYC).", "r²SCAN single point (7 atoms, 768 k-points): 38 s on 4 vCPUs (AMD EPYC).", "Together these used 12 vCPU-minutes."]}}